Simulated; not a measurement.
{"formula": "SrLaAgGe", "space_group": "F-43m", "property": "relaxed structure and formation energy", "method": {"name": "r²SCAN", "program": "dft", "known_error": "On alloys and other crystals with few anions or none in our tests, it missed measured formation enthalpies by 0.05 eV per atom and volumes by 1.5% on average. Its competing phases and elements may have used any of our builds. Put on one zero, their energies agreed within 0.13 meV per atom in nine of ten, but about one magnetic run in fifty ended in another state."}, "notes": ["A learned potential took the relaxation's first steps, and DFT finished it. No distortion of lower symmetry was looked for, except any that an order of spins or orbitals brings, so the crystal may be unstable against one.", "The hull is built from a list of measured and predicted phases of these elements, in the same method. Most of those were relaxed by a learned potential and then loosely by DFT, which in a few left the potential's cell as it was.", "In our tests the cohesive energies of 22 transition metals missed by 0.4 eV per atom on average, and a compound carries its elements' errors in proportion.", "The states at the Fermi level are averaged over about 0.1 eV.", "Our list of phases has no other structure of this formula, so none was compared."], "structure": {"cell": {"a": 7.619}, "sites": [["Sr", "4a", 0, 0, 0], ["La", "4b", 0.5, 0.5, 0.5], ["Ag", "4c", 0.25, 0.25, 0.25], ["Ge", "4d", 0.75, 0.75, 0.75]], "relaxed_in": "r²SCAN", "before_relaxation": {"source": "a calculated one from the Alexandria database", "space_group": "F-43m", "cell": {"a": 7.647}, "sites": [["Sr", "4a", 0, 0, 0], ["La", "4b", 0.5, 0.5, 0.5], ["Ag", "4c", 0.25, 0.25, 0.25], ["Ge", "4d", 0.75, 0.75, 0.75]]}}, "values": {"formation_energy_eV_per_atom": -0.551, "energy_above_hull_meV_per_atom": 106, "cohesive_energy_eV_per_atom": 3.67, "band_gap_eV": 0.0, "states_at_fermi_level_per_eV_per_atom": 0.18, "unenhanced_sommerfeld_coefficient_mJ_per_K2_per_mol_of_atoms": 0.43, "density_g_per_cm3": 6.11, "volume_Å3_per_atom": 27.64, "magnetic_order": "none", "dimensions_of_bonding": 3, "is_polar": false, "nearest_neighbours_Å": {"La–Ag": 3.3, "Sr–Ag": 3.3, "Sr–Ge": 3.3}, "neighbours": {"Sr": "4 Ag at 3.30 Å, 4 Ge at 3.30 Å and 6 La at 3.81 Å", "La": "4 Ag at 3.30 Å, 4 Ge at 3.30 Å and 6 Sr at 3.81 Å", "Ag": "4 La at 3.30 Å and 4 Sr at 3.30 Å", "Ge": "4 Sr at 3.30 Å and 4 La at 3.30 Å"}, "shortest_distances_of_other_pairs_Å": {"Ag–Ge": 3.81}, "lowest_mixture_of_other_formulas": [{"formula": "La4Ge3", "space_group": "I-43d", "share_of_atoms": 0.35, "formation_energy_eV_per_atom": -0.974, "structure_is_by_analogy": true}, {"formula": "SrAg2", "space_group": "Imma", "share_of_atoms": 0.225, "formation_energy_eV_per_atom": -0.287, "structure_is_from": "the Materials Project"}, {"formula": "Sr3La2Ge4", "space_group": "P2_1/c", "share_of_atoms": 0.225, "formation_energy_eV_per_atom": -0.86, "structure_is_by_analogy": true}, {"formula": "SrAg", "space_group": "Pnma", "share_of_atoms": 0.2, "formation_energy_eV_per_atom": -0.289, "structure_is_from": "the Materials Project"}], "energy_above_that_mixture_meV_per_atom": 106}, "notes_on_the_results": {"notes": ["The formation energy is relative to fcc Sr (ferromagnetic in r²SCAN, unlike the real metal; the moments lower that metal by about 8 meV per Sr atom), double hcp La, fcc Ag and diamond Ge.", "No lower state came from starting with parallel spins.", "It has no gap, as the valence and conduction bands overlap, by at least 0.38 eV."]}, "run_times": {"relaxation_and_ground_state": ["The learned potential PET-MAD, first guess at the structure, which DFT may not use (4 atoms): 17 s on 4 vCPUs (AMD EPYC).", "r²SCAN single point, 4 runs (4 atoms): from 5 s (7×7×7 k-mesh, light settings) to 7 s (7×7×7 k-mesh, spin-polarised, light settings) on 4 vCPUs (Intel Xeon), summing to 25 s.", "r²SCAN relaxation, 2 runs (4 atoms): 7 s (7×7×7 k-mesh, 4 steps) and 16 s (2,000 k-points, 3 steps) on 4 vCPUs (Intel Xeon).", "r²SCAN single point with band energies, 4 runs (4 atoms, 432 k-points): from 8 s (bands at 18 k-points) to 20 s (bands at 235 k-points) on 4 vCPUs (Intel Xeon), summing to 48 s.", "Together these used 7.5 vCPU-minutes."]}}